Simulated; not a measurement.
{"formula": "Ca3PtZn3", "space_group": "C2/m", "property": "optical response and colour of a metal", "method": {"name": "r²SCAN", "program": "dft", "known_error": "In our tests on 21 metals, its reflectance near 633 nm missed the measured one by 4 percentage points in the median, but by 19 to 28 in copper, TiN and AuAl₂, and in an earlier test by 38 in VN."}, "notes": ["The spectrum is that of independent particles, without local fields or spin–orbit coupling. The free electrons' damping isn't calculated, but taken as 0.1 eV. The transitions between bands are smeared by 0.1 eV, and their lifetimes, which would smooth peaks and dips, are left out.", "A reflectance is a flat surface's at normal incidence, and the colour is that of its mirror reflection in daylight. They and ε are means over polarisations. The film is free-standing and has that mean ε, and the sunlight is AM1.5G. The sphere is far smaller than the wavelength, and a value for a range is a mean over photon energy.", "The lowest plasmon is taken as the first energy at which ε₁ rises through zero with an ε₂ under 2, or under 5 if that zero is sharp. The strongest peak of energy loss can lie far higher. Over 8 eV ε₁ often grazes zero, so the plasmon can be many eV wide, and another zero could have counted. Its energy hasn't been tested against measurement."], "structure": {"cell": {"a": 10.746, "b": 4.239, "c": 15.117, "beta": 106.98}, "sites": [["Ca", "4i", 0.0258, 0, 0.3873], ["Ca", "4i", 0.1113, 0, 0.9217], ["Ca", "4i", 0.2518, 0, 0.2412], ["Pt", "4i", 0.2678, 0, 0.6177], ["Zn", "4i", 0.3398, 0, 0.4649], ["Zn", "4i", 0.4054, 0, 0.923], ["Zn", "4i", 0.4531, 0, 0.768]], "relaxed_in": "r²SCAN", "starting_structure": "a calculated one from the Alexandria database"}, "values": {"unscreened_plasma_energy_of_free_electrons_eV": 3.54, "least_unscreened_plasma_energy_over_polarisations_eV": 2.84, "polarisation_of_plasmon_and_onset": "in the direction in which the crystal conducts best", "lowest_plasmon_eV": 11.27, "interband_onset_eV": null, "reflectance_percent": {"450 nm": 58, "550 nm": 57, "633 nm": 63, "650 nm": 64}, "permittivity_at_633_nm": {"ε1": -7.9, "ε2": 11}, "interband_ε2": {"0.5 eV": 96, "0.75 eV": 42, "1 eV": 30, "1.25 eV": 21, "1.5 eV": 16, "2 eV": 10, "3 eV": 5.8, "5 eV": 3.6}, "plasmonic_quality_−ε1/ε2_at_633_nm": 0.73, "colour_CIELAB": {"L*": 81, "a*": 3, "b*": 2, "C*": 4}, "sunlight_absorbed_by_an_opaque_piece_percent": 34, "daylight_through_a_10_nm_film_percent": 39, "width_of_hyperbolic_range_eV": 0.0, "absorption_of_a_small_sphere_in_water_um2_per_um3": {"400 to 700 nm": 31, "700 to 1350 nm": 5.6}, "mean_interband_ε2_from_800_to_2500_nm": 35}, "ground_state": {"method": "r²SCAN", "program": "dft", "energy_above_hull_meV_per_atom": 34, "magnetic_order": "none"}, "notes_on_the_results": {"notes": ["The free electrons' plasma energy is 3.54 eV (4.1 along b, 3.6 nearly perpendicular to the ab plane and 2.8 at 3° from a). The plasmon is given for light polarised in the direction in which the crystal conducts best. That polarisation's ε₁ first rises through zero at 4.95 eV, but with an ε₂ of 3.9 that is too damped to count as a plasmon. With such a loss a zero counts only if its width is under a fifth of its energy, and this one's width is more than that energy. The lowest zero that is sharp, or has little loss, is the plasmon at 11.27 eV.", "For light polarised in the direction in which the crystal conducts best, the ε₂ of the transitions between bands is already over 1 at 0.3 eV, the lowest energy that is looked at, so no onset is given. A clear window, in which it stays under 1 just above the plasmon, is looked for only where the plasmon lies under 5 eV.", "At 633 nm, depending on the polarisation, the reflectance runs from 60 to 67%, a contrast of 7 points.", "The absorption of a small sphere of it in water has no strong, clear peak between 0.5 and 5 eV, but rises to 93 μm² per μm³ by 5 eV. The sphere's plasmon needs ε₁ near −3.5 and a small ε₂."]}, "run_times": {"this_property": ["r²SCAN single point with independent-particle optics (14 atoms, 200 k-points, 100-point k-mesh for the optics, 218 bands, k·p interpolation between the k-points): 96 s on 16 vCPUs (AMD EPYC)."]}}